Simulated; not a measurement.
{"formula": "CaYAuIn", "space_group": "P4mm", "property": "plasma frequency and Fermi velocity", "method": {"name": "r²SCAN", "program": "The DFT code and BoltzTraP2 26.3.1", "known_error": "In our tests on 28 metals, its plasma frequencies missed the measured ones by 13% in the median and were mostly too high, most of all in the magnets Fe and FeSn, at 1.7 and 2.6 times the measured."}, "notes": ["BoltzTraP2 interpolated the bands from 455 irreducible k-points. The sums over the Fermi surface are at 300 K, without spin–orbit coupling. The plasma frequency is Drude's, unscreened. All electrons are taken to have one mean free path λ, which isn't calculated. Correlations that make electrons heavier are left out."], "values": {"plasma_frequency_eV": 4.49, "rms_fermi_velocity_1e5_m_per_s": 6.17, "resistivity_times_mean_free_path_1e-16_ohm_m2": 16.2, "lowest_plasma_frequency_eV": 3.89, "highest_plasma_frequency_eV": 4.76, "resistivity_times_mean_free_path_along_best_axis_1e-16_ohm_m2": 14.1, "resistivity_times_mean_free_path_along_worst_axis_1e-16_ohm_m2": 23.3}, "structure": {"cell": {"a": 3.61, "c": 7.818}, "sites": [["Ca", "1a", 0, 0, 0], ["Y", "1a", 0, 0, 0.4556], ["Au", "1b", 0.5, 0.5, 0.2475], ["In", "1b", 0.5, 0.5, 0.7233]], "relaxed_in": "r²SCAN", "starting_structure": "a calculated one from the Alexandria database"}, "ground_state": {"method": "r²SCAN", "program": "dft", "energy_above_hull_meV_per_atom": 29, "magnetic_order": "none"}, "notes_on_the_results": {"notes": ["The plasma frequency is 4.76 eV in the ab plane and 3.89 along c, with a root mean square of 4.49. On their own k-mesh, these sums have 0.52 states per eV and atom at the Fermi level.", "The resistivity times λ is 14.1 × 10⁻¹⁶ Ω m² in the ab plane and 23.3 along c, with a harmonic mean of 16.2."]}, "run_times": {"this_property": ["r²SCAN single point with band energies, 5 runs (4 atoms, 432 k-points): from 14 s (bands at 75 k-points) to 23 s (bands at 320 k-points) on 4 vCPUs (AMD EPYC), summing to 94 s.", "BoltzTraP2, band interpolation and Boltzmann transport, 3 runs (4 atoms, 5 bands): from 11 s (455 irreducible k-points) to 15 s (195 irreducible k-points) on 4 vCPUs (Intel Xeon), summing to 38 s.", "Together these used 8.8 vCPU-minutes."]}}